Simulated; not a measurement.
{"formula": "SrMg11Zn", "space_group": "C2/m", "property": "Bader charges", "method": {"name": "r²SCAN, with Bader's analysis of the density", "program": "our DFT code", "known_error": "In our tests on over 100 crystals, our DFT code's and VASP's mean charges of an element differed by 0.01 e in the median, and by about 0.3 e at most, in perchlorates, where our DFT code's match a calculation with all the electrons."}, "notes": ["A Bader charge is not an oxidation state: in a salt it's usually smaller, and in an alloy it also counts how the atoms share the space.", "Our own script averages the atoms' charges, and gives any maximum of the density on a bond between two like atoms of a non-metal or metalloid to those atoms.", "Electrons between the atoms, as in an electride, count as an atom's unless the density has a maximum there."], "caution": "Some of these results are doubtful; see the notes after them.", "values": {"mean_charges_e": {"Sr": 1.25, "Mg": null, "Zn": -4.13}, "mean_basin_volumes_Å3": {"Sr": 22.7, "Mg": 17.7, "Zn": 59.0}, "electrons_outside_the_atoms_per_formula_unit": null}, "structure": {"cell": {"a": 5.805, "b": 14.594, "c": 7.795, "beta": 110.38}, "sites": [["Sr", "2a", 0, 0, 0], ["Mg", "2c", 0, 0, 0.5], ["Mg", "4e", 0.25, 0.25, 0], ["Mg", "8j", 0.102, 0.3934, 0.2248], ["Mg", "8j", 0.1762, 0.175, 0.358], ["Zn", "2d", 0, 0.5, 0.5]], "relaxed_in": "r²SCAN", "starting_structure": "a calculated one from the Alexandria database"}, "ground_state": {"method": "r²SCAN", "program": "our DFT code", "energy_above_hull_meV_per_atom": 12, "magnetic_order": "none"}, "notes_on_the_results": {"notes": ["The density has maxima away from the nuclei, whose 3.29 electrons per formula unit belong to no atom.", "Some are so faint that a small change of the density could remove them. Mg has +0.56 e with them and about +0.26 without, so its charge is not settled.", "The basins leave out 11% of the cell, where the density is under 0.001 electrons per bohr³ or belongs to no atom."]}, "run_times": {"this_property": ["Our DFT code, r²SCAN single point with Bader charges (13 atoms, 375 k-points): 35 s on 16 vCPUs (AMD EPYC)."]}}